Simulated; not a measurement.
{"formula": "Gd2Ti2O7", "space_group": "Cmc2_1", "property": "electronic permittivity and Born charges", "method": {"name": "HSE06 perturbation theory, with the ions held, on the structure from r²SCAN, in its magnetic order and averaged over that order's domains", "program": "dft", "known_error": "In our tests of HSE06 on 15 magnetic insulators, beside four in which it gave no value or didn't finish, the electronic permittivity was typically 6% from the measured one, and no crystal's mean error was much over 10%, except in two compounds of Eu, whose values were 20 and 51% too high."}, "notes": ["The indices and the reflectance, at normal incidence, hold well below the gap and above the vibrations, and the polarisability is by Clausius and Mossotti's relation. A single permittivity is a mean over directions, and the single index and the reflectance follow from the mean electronic permittivity. The principal indices are listed lowest first, and the birefringence is their spread.", "Tensors have x along a and y in the plane of a and b, and a Born tensor is that of the atom at its site's listed position, with a row for each direction of the field. An element's sites are numbered in the structure's order.", "The structure's stability wasn't tested in HSE06.", "The remaining notes are on the crystal's structure and ground state.", "In a wide-gap oxide of Ti, V, Nb, Ta, Mo or W, the gap in r²SCAN is typically 0 to 15% below the measured edge of absorption, by our tests.", "r²SCAN can choose the wrong magnetic order, or give one to a crystal that really has none."], "caution": "The crystal's structure or ground state is in some doubt; see the notes after the results.", "structure": {"cell": {"a": 3.755, "b": 25.129, "c": 5.617}, "sites": [["Gd", "4a", 0, 0.0476, 0], ["Gd", "4a", 0, 0.2049, 0.4392], ["Ti", "4a", 0, 0.3374, 0.495], ["Ti", "4a", 0, 0.4346, 0.0245], ["O", "4a", 0, 0.0474, 0.5781], ["O", "4a", 0, 0.149, 0.0568], ["O", "4a", 0, 0.2776, 0.7018], ["O", "4a", 0, 0.2983, 0.2292], ["O", "4a", 0, 0.3731, 0.8814], ["O", "4a", 0, 0.4107, 0.3606], ["O", "4a", 0, 0.4814, 0.7585]], "relaxed_in": "r²SCAN", "starting_structure": "a guess, made by putting other elements into another crystal's structure, and relaxing or resizing it with learned potentials"}, "values": {"electronic_permittivity": 4.58, "refractive_index": 2.14, "principal_refractive_indices": [2.129, 2.134, 2.16], "birefringence": 0.03, "reflectance_below_the_gap": 0.132, "electronic_polarisability_Å3_per_formula_unit": 17.2, "electronic_permittivity_tensor": [[4.66, 0, 0], [0, 4.53, 0], [0, 0, 4.56]], "born_charges_e": [{"site": "Gd1", "mean": 4.02, "tensor": [[4.31, 0, 0], [0, 3.86, -0.25], [0, -0.52, 3.89]]}, {"site": "Gd2", "mean": 4.29, "tensor": [[4.23, 0, 0], [0, 4.29, 0.53], [0, 0.29, 4.34]]}, {"site": "Ti1", "mean": 5.2, "tensor": [[5.71, 0, 0], [0, 5.04, 0.22], [0, -0.48, 4.84]]}, {"site": "Ti2", "mean": 4.85, "tensor": [[4.86, 0, 0], [0, 4.69, -0.36], [0, -0.11, 4.99]]}, {"site": "O1", "mean": -2.67, "tensor": [[-4.08, 0, 0], [0, -1.78, -0.03], [0, -0.01, -2.16]]}, {"site": "O2", "mean": -2.77, "tensor": [[-4.74, 0, 0], [0, -1.94, -0.12], [0, -0.31, -1.63]]}, {"site": "O3", "mean": -2.72, "tensor": [[-2.31, 0, 0], [0, -3.02, 0.21], [0, 0.45, -2.85]]}, {"site": "O4", "mean": -2.44, "tensor": [[-1.71, 0, 0], [0, -2.34, -0.78], [0, -0.94, -3.27]]}, {"site": "O5", "mean": -2.3, "tensor": [[-1.41, 0, 0], [0, -3.37, -1.13], [0, -1.03, -2.14]]}, {"site": "O6", "mean": -2.78, "tensor": [[-2.51, 0, 0], [0, -2.85, 0.82], [0, 0.75, -2.97]]}, {"site": "O7", "mean": -2.67, "tensor": [[-2.37, 0, 0], [0, -2.58, 0.81], [0, 0.78, -3.05]]}]}, "measured": ["Measured on Gd2Ti2O7 (Fd-3m): refractive index 2.34 (film, approximate)."], "ground_state": {"method": "r²SCAN", "program": "dft", "energy_above_hull_meV_per_atom": 30, "magnetic_order": "ferrimagnetic", "kind_of_order_is_decided_in_this_method": false}, "notes_on_the_results": {"notes": ["The remaining notes are on the crystal's structure and ground state.", "The crystal lies 30 meV per atom above another structure of this formula, one from the Materials Project in space group Fd-3m.", "The magnetic order is undecided, since the lowest states are too close to rank with confidence.", "The gap depends on the order: in r²SCAN and on the same k-points, another state, with opposed spins and no net moment, has a gap that is 0.11 eV wider."]}, "run_times": {"this_property": ["HSE06 single point (22 atoms, 15 k-points, spin-polarised): 48 s on 16 vCPUs (AMD EPYC).", "HSE06 DFPT permittivity and Born charges with their ground state (22 atoms, 15 k-points, further k-points of its own for the field's response, spin-polarised): 4.8 min on 32 vCPUs (AMD EPYC).", "Together these used 2.8 vCPU-hours."]}}